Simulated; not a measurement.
{"formula": "Ca2Ag2Sn", "space_group": "P4/mbm", "property": "optical response and colour of a metal", "method": {"name": "r²SCAN", "program": "dft", "known_error": "In our tests on 21 metals, its reflectance near 633 nm missed the measured one by 4 percentage points in the median, but by 19 to 28 in copper, TiN and AuAl₂, and in an earlier test by 38 in VN."}, "notes": ["The spectrum is that of independent particles, without local fields or spin–orbit coupling. The free electrons' damping isn't calculated, but taken as 0.1 eV. The transitions between bands are smeared by 0.1 eV, and their lifetimes, which would smooth peaks and dips, are left out.", "A reflectance is a flat surface's at normal incidence, and the colour is that of its mirror reflection in daylight. They and ε are means over polarisations. The film is free-standing and has that mean ε, and the sunlight is AM1.5G. The sphere is far smaller than the wavelength, and a value for a range is a mean over photon energy. The dip is the lowest clear local minimum from 390 to 750 nm, and its place is only rough.", "r²SCAN puts the filled d bands of Ag too high, so any transitions from them begin too low, in a true metal by some tenths of an eV.", "The lowest plasmon is taken as the first energy at which ε₁ rises through zero with an ε₂ under 2, or under 5 if that zero is sharp. The strongest peak of energy loss can lie far higher. Over 8 eV ε₁ often grazes zero, so the plasmon can be many eV wide, and another zero could have counted. Its energy hasn't been tested against measurement."], "caution": "The crystal's structure or ground state is in some doubt; see the notes after the results.", "structure": {"cell": {"a": 7.799, "c": 4.096}, "sites": [["Ca", "4g", 0.1791, 0.6791, 0], ["Ag", "4h", 0.377, 0.877, 0.5], ["Sn", "2b", 0, 0, 0.5]], "relaxed_in": "r²SCAN", "starting_structure": "a calculated one from the Alexandria database"}, "values": {"unscreened_plasma_energy_of_free_electrons_eV": 4.36, "least_unscreened_plasma_energy_over_polarisations_eV": 3.16, "polarisation_of_plasmon_and_onset": "along c", "lowest_plasmon_eV": 11.11, "interband_onset_eV": null, "reflectance_percent": {"450 nm": 56, "550 nm": 56, "633 nm": 61, "650 nm": 63}, "permittivity_at_633_nm": {"ε1": -6.3, "ε2": 15}, "dip_in_reflectance": {"wavelength_nm": 480, "reflectance_percent": 52}, "interband_ε2": {"0.5 eV": 53, "0.75 eV": 61, "1 eV": 31, "1.25 eV": 16, "1.5 eV": 18, "2 eV": 14, "3 eV": 7.1, "5 eV": 3.7}, "plasmonic_quality_−ε1/ε2_at_633_nm": 0.43, "colour_CIELAB": {"L*": 80, "a*": 4, "b*": 1, "C*": 4}, "sunlight_absorbed_by_an_opaque_piece_percent": 34, "daylight_through_a_10_nm_film_percent": 31, "width_of_hyperbolic_range_eV": 0.0, "absorption_of_a_small_sphere_in_water_um2_per_um3": {"400 to 700 nm": 25, "700 to 1350 nm": 5.0}, "mean_interband_ε2_from_800_to_2500_nm": 35}, "ground_state": {"method": "r²SCAN", "program": "dft", "energy_above_hull_meV_per_atom": 82, "magnetic_order": "none"}, "notes_on_the_results": {"notes": ["The free electrons' plasma energy is 4.36 eV (3.2 across c and 6.1 along c). The plasmon is given for light polarised along c, where the crystal conducts best. That polarisation's ε₁ first rises through zero at 2.46 eV, but with an ε₂ of 5.5 that is too damped to count as a plasmon. The lowest zero that is sharp, or has little loss, is the plasmon at 11.11 eV.", "For light polarised along c, the ε₂ of the transitions between bands is already over 1 at 0.3 eV, the lowest energy that is looked at, so no onset is given. A clear window, in which it stays under 1 just above the plasmon, is looked for only where the plasmon lies under 5 eV.", "Between 0.5 and 5 eV, a small sphere of it in water absorbs with its most prominent peak at 4.44 eV, where its cross-section for each volume is 116 μm² per μm³ and ε is −2.4 + 3.3i for the polarisation that absorbs most. The sphere's plasmon needs ε₁ near −3.5 and a small ε₂.", "From 6.60 eV to 7.30 eV, ε₁ is negative for one polarisation and positive for another, and that is the widest of several such stretches. But to count as hyperbolic it has to be larger in size than ε₂ in both, and no such range is 0.05 eV wide. Within that stretch it comes nearest at 6.84 eV, where ε is −1.2 + 3.2i across c and 0.38 + 2.5i along c.", "The remaining notes are on the crystal's structure and ground state.", "Another structure of this formula, one from OQMD in space group C2/c, lies 75 meV per atom below the crystal."]}, "run_times": {"this_property": ["r²SCAN single point with independent-particle optics (10 atoms, 224 k-points, 112-point k-mesh for the optics, 164 bands, k·p interpolation between the k-points): 1.9 min on 4 vCPUs (Intel Xeon)."]}}